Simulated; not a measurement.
{"formula": "Cr2Te2Se", "space_group": "R-3m", "property": "one free layer's structure and bands, and the energy to peel it off the crystal", "method": {"name": "r²SCAN+rVV10, with HSE06 for the gap that is marked so", "program": "dft", "known_error": "Layers with moments or a Hubbard U are all but untested against measurement, and in our tests of r²SCAN+rVV10 on others its exfoliation energies lay within the wide scatter of measurements for three crystals and 35% under the one measurement for a fourth, the gaps of 11 monolayers were on average a fifth narrower than tunnelling spectra give on a substrate (which itself narrows them), and the ionisation energies of three dichalcogenides were within 0.15 eV of the usual values on a substrate, so that with the narrow gaps their affinities came out 0.4 to 0.6 eV too large, while wide-gap BN's ionisation energy was 1.5 eV too small. Those tests were all without HSE06."}, "notes": ["The layer's other figures leave out spin–orbit coupling.", "The free layer keeps the order of spins that it has within the crystal, and no other was tried.", "The shortest contact between the crystal's layers is Te–Te.", "The layer was relaxed with about 14 Å of vacuum between its images, keeping its symmetry, and wasn't tested for distortions or unstable vibrations. Its cell is converged to about 0.3% by its stress, with any steps made between relaxations in fixed cells.", "The space group and the ground state are the bulk crystal's, as are the sizes of the errors in the later notes, though their warnings about the method hold for the layer too.", "The remaining notes are on the crystal's structure and ground state.", "Without a U, the gap in r²SCAN+rVV10 of a compound with moments on an open d shell can be several times too narrow.", "With spin–orbit coupling a gap in r²SCAN+rVV10 is usually too narrow, so it needn't be nearer the real one than the gap without.", "r²SCAN+rVV10 can choose the wrong magnetic order, or give one to a crystal that really has none."], "caution": "Some of these results are doubtful; see the notes after them.", "structure": {"free_layer": {"layer_group_in_its_standard_setting": "p-3m1", "cell": {"a": 3.79, "b": 3.79, "gamma": 120.0}, "columns": ["element", "x", "y", "height_Å", "moment_within_its_sphere_μB"], "atoms": [["Cr", 0.6667, 0.3333, -1.516, -3.15], ["Cr", 0.3333, 0.6667, 1.516, 3.15], ["Te", 0.3333, 0.6667, -3.066, 0.23], ["Te", 0.6667, 0.3333, 3.066, -0.23], ["Se", 0.0, 0.0, 0.0, 0.0]], "relaxed_in": "r²SCAN+rVV10"}, "bulk_crystal": {"cell": {"a": 3.802, "c": 28.429}, "sites": [["Cr", "6c", 0, 0, 0.3864], ["Te", "6c", 0, 0, 0.2259], ["Se", "3a", 0, 0, 0]], "relaxed_in": "r²SCAN+rVV10", "starting_structure": "a calculated one from the Alexandria database"}}, "values": {"exfoliation_energy_meV_per_Å2": 20.6, "exfoliation_energy_meV_per_atom": 52, "layer_band_gap_eV": 0.62, "layer_gap_is_direct": false, "layer_least_direct_gap_eV": 1.45, "layer_valence_top_at": "Γ", "layer_conduction_bottom_at": "a point 0.8 of the way from Γ to K", "layer_band_gap_hse06_eV": 0.93, "layer_band_gap_with_spin_orbit_eV": 0.35, "layer_ionisation_energy_eV": 5.16, "layer_electron_affinity_eV": 4.54, "layer_magnetic_order": "antiferromagnetic", "layer_thickness_between_outermost_nuclei_Å": 6.13, "layer_strain_when_freed_percent": -0.3, "layer_spacing_in_the_crystal_Å": 9.48, "shortest_contact_between_layers_Å": 4.02}, "ground_state": {"method": "r²SCAN+rVV10", "program": "dft", "energy_above_hull_meV_per_atom": 52, "magnetic_order": "antiferromagnetic"}, "notes_on_the_results": {"notes": ["Where the edges lie is less sure than the gap, since other valleys may come close.", "In HSE06, by the DFT code, at the same positions and without spin–orbit coupling, the layer's gap is 0.93 eV. The crystal's gap in HSE06 is 0.73 eV.", "In the DFT code's r²SCAN+rVV10, the layer's gap is 0.35 eV with spin–orbit coupling and 0.62 eV without. The run with the coupling was started with the spins along the layer's normal."]}, "run_times": {"this_property": ["r²SCAN+rVV10 single point, 6 runs (5 atoms, spin-polarised): from 13 s (64 k-points, cell with vacuum) to 31 s (256 k-points) on 4 vCPUs (AMD EPYC), summing to 1.9 min.", "r²SCAN+rVV10 single point (5 atoms, 256 k-points, spin-polarised): 14 s on 16 vCPUs (AMD EPYC).", "r²SCAN+rVV10 relaxation in a fixed cell, 3 runs (5 atoms, 64 k-points, spin-polarised, cell with vacuum): from 14 s (2 steps) to 20 s (4 steps) on 4 vCPUs (AMD EPYC), summing to 51 s.", "r²SCAN+rVV10 single point with band energies, 4 runs (5 atoms, 64 k-points, spin-polarised, cell with vacuum): from 12 s (bands at 79 k-points) to 19 s (bands at 74 k-points) on 16 vCPUs (AMD EPYC), summing to 59 s.", "r²SCAN+rVV10 single point with band energies (5 atoms, 98 k-points, bands at 13 k-points, spin-polarised, cell with vacuum): 17 s on 4 vCPUs (AMD EPYC).", "HSE06 single point with band energies, 4 runs (5 atoms, spin-polarised): from 39 s (36 k-points, bands at 3 k-points, cell with vacuum) to 50 s (100 k-points, bands at 4 k-points) on 16 vCPUs (AMD EPYC), summing to 3.0 min.", "PBEsol+U single point, 12 runs (5 atoms, spin-polarised): from 5 s (25 k-points) to 12 s (16 k-points, cell with vacuum) on 4 vCPUs (AMD EPYC), summing to 1.7 min.", "PBEsol+U search for the lowest filling of the orbitals, 2 runs (5 atoms, spin-polarised, light settings): 3 s (25 k-points) and 22 s (16 k-points, cell with vacuum) on 4 vCPUs (AMD EPYC).", "r²SCAN+rVV10+SOC single point with band energies, 2 runs (5 atoms, 98 k-points, cell with vacuum): 14 s (bands at 13 k-points) and 14 s (with a search for the band edges over many further k-points) on 16 vCPUs (AMD EPYC).", "Together these used 95 vCPU-minutes."]}}